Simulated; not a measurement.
{"formula": "La5Zn4", "space_group": "C2/m", "property": "plasma frequency and Fermi velocity", "method": {"name": "r²SCAN", "program": "The DFT code and BoltzTraP2 26.3.1", "known_error": "In our tests on 28 metals, its plasma frequencies missed the measured ones by 13% in the median and were mostly too high, most of all in the magnets Fe and FeSn, at 1.7 and 2.6 times the measured."}, "notes": ["BoltzTraP2 interpolated the bands from 13204 irreducible k-points. The sums over the Fermi surface are at 300 K, without spin–orbit coupling, averaged over magnetic domains. The plasma frequency is Drude's, unscreened. All electrons are taken to have one mean free path λ, which isn't calculated. Correlations that make electrons heavier are left out.", "These are the figures of the magnetic order that is given, and can change much with that order."], "caution": "The crystal's structure or ground state is in some doubt; see the notes after the results.", "structure": {"cell": {"a": 12.639, "b": 3.956, "c": 11.078, "beta": 110.31}, "sites": [["La", "2a", 0, 0, 0], ["La", "4i", 0.1235, 0, 0.3882], ["La", "4i", 0.2395, 0, 0.8309], ["Zn", "4i", 0.4072, 0, 0.3984], ["Zn", "4i", 0.457, 0, 0.1875]], "relaxed_in": "r²SCAN", "starting_structure": "a calculated one from the Alexandria database"}, "values": {"plasma_frequency_eV": 1.96, "rms_fermi_velocity_1e5_m_per_s": 2.21, "resistivity_times_mean_free_path_1e-16_ohm_m2": 31.1, "lowest_plasma_frequency_eV": 1.66, "highest_plasma_frequency_eV": 2.21, "resistivity_times_mean_free_path_along_best_axis_1e-16_ohm_m2": 25.2, "resistivity_times_mean_free_path_along_worst_axis_1e-16_ohm_m2": 40.5}, "ground_state": {"method": "r²SCAN", "program": "dft", "energy_above_hull_meV_per_atom": 67, "magnetic_order": "antiferromagnetic"}, "notes_on_the_results": {"notes": ["The plasma frequency is 2.21 eV along b, 1.96 at 18° from c and 1.66 at 18° from the normal to the bc plane, with a root mean square of 1.96. On their own k-mesh, these sums have 0.87 states per eV and atom at the Fermi level.", "The resistivity times λ is 25.2 × 10⁻¹⁶ Ω m² along b, 31.1 at 14° from [10−1] and 40.5 at 6° from [101], with a harmonic mean of 31.1.", "The remaining notes are on the crystal's structure and ground state.", "DFT often gives a metal weak moments that the real one lacks, so this one's may not be real.", "In its magnetic order, a distortion strains the crystal by up to 0.2% and shifts atoms by up to 0.01 Å, which is averaged out in the structure that is given."]}, "run_times": {"this_property": ["r²SCAN single point with band energies, 37 runs (18 atoms, 192 k-points, spin-polarised): from 2.9 min (bands at 76 k-points) to 8.8 min (bands at 320 k-points) on 16 vCPUs, summing to 3.1 h.", "BoltzTraP2, band interpolation and Boltzmann transport, 4 runs (18 atoms, 28 bands): from 4 s (76 irreducible k-points) to 14 s (1,651 irreducible k-points) on 4 vCPUs (Intel Xeon), summing to 29 s.", "BoltzTraP2, band interpolation and Boltzmann transport, 2 runs (18 atoms, 28 bands): 50 s (4,622 irreducible k-points) and 8.9 min (13,204 irreducible k-points) on 32 vCPUs (Intel Xeon).", "Together these used 54 vCPU-hours."]}}